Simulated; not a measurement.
{"formula": "CaIn2Bi3", "space_group": "C2/c", "property": "plasma frequency and Fermi velocity", "method": {"name": "r²SCAN+rVV10", "program": "The DFT code and BoltzTraP2 26.3.1", "known_error": "In our tests on 28 metals, its plasma frequencies missed the measured ones by 13% in the median and were mostly too high, most of all in the magnets Fe and FeSn, at 1.7 and 2.6 times the measured."}, "notes": ["BoltzTraP2 interpolated the bands from 3573 irreducible k-points. The sums over the Fermi surface are at 300 K, without spin–orbit coupling. The plasma frequency is Drude's, unscreened. All electrons are taken to have one mean free path λ, which isn't calculated. Correlations that make electrons heavier are left out."], "values": {"plasma_frequency_eV": 4.59, "rms_fermi_velocity_1e5_m_per_s": 7.27, "resistivity_times_mean_free_path_1e-16_ohm_m2": 18.3, "lowest_plasma_frequency_eV": 4.34, "highest_plasma_frequency_eV": 4.73, "resistivity_times_mean_free_path_along_best_axis_1e-16_ohm_m2": 16.5, "resistivity_times_mean_free_path_along_worst_axis_1e-16_ohm_m2": 20.4}, "structure": {"cell": {"a": 16.62, "b": 6.413, "c": 6.681, "beta": 101.37}, "sites": [["Ca", "4e", 0, 0.2085, 0.25], ["In", "8f", 0.1611, 0.4948, 0.0789], ["Bi", "4e", 0, 0.707, 0.25], ["Bi", "8f", 0.1659, 0.0056, 0.5839]], "relaxed_in": "r²SCAN+rVV10", "starting_structure": "a calculated one from the Alexandria database"}, "ground_state": {"method": "r²SCAN+rVV10", "program": "dft", "energy_above_hull_meV_per_atom": 88, "magnetic_order": "none"}, "notes_on_the_results": {"notes": ["The plasma frequency is 4.73 eV at 20° from c, 4.67 along b and 4.34 at 9° from [101], with a root mean square of 4.59. On their own k-mesh, these sums have 0.44 states per eV and atom at the Fermi level.", "The resistivity times λ is 16.5 × 10⁻¹⁶ Ω m² along b, 18.4 at 27° from c and 20.4 at 15° from [101], with a harmonic mean of 18.3."]}, "run_times": {"this_property": ["r²SCAN+rVV10 single point with band energies, 10 runs (12 atoms, 120 k-points): from 16 s (bands at 168 k-points) to 1.7 min (bands at 1,786 k-points) on 16 vCPUs, summing to 7.1 min.", "BoltzTraP2, band interpolation and Boltzmann transport, 4 runs (12 atoms): from 5 s (6 bands, 70 irreducible k-points) to 11 s (7 bands, 1,272 irreducible k-points) on 4 vCPUs (AMD EPYC), summing to 32 s.", "BoltzTraP2, band interpolation and Boltzmann transport (12 atoms, 7 bands, 3,573 irreducible k-points): 34 s on 32 vCPUs (Intel Xeon).", "Together these used 2.2 vCPU-hours."]}}